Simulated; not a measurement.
{"formula": "Ca2CoCu3Ge4", "space_group": "P-4m2", "property": "altermagnetism and spin splitting", "method": {"name": "r²SCAN", "program": "dft", "known_error": "Its classing of a given order agreed with a second analysis for all 137 antiferromagnets in our tests, so it is as sure as the calculated order and structure."}, "notes": ["In the calculated order, spins are opposed in all of the Co–Co pairs at 4.10 Å and in none at 5.79 Å. The real crystal's pattern can be another.", "The remaining notes are on the crystal's structure and ground state.", "r²SCAN puts the magnetic metals Cr, Fe and Co too low in energy beside many of their compounds, so one that has been made can seem unstable, most of all where that element is among its competing phases.", "r²SCAN can give a metal moments that are too large, or that the real one lacks, and can choose the wrong order."], "structure": {"cell": {"a": 4.096, "c": 10.194}, "sites": [["Ca", "2g", 0, 0.5, 0.2448], ["Co", "1a", 0, 0, 0], ["Cu", "1b", 0.5, 0.5, 0], ["Cu", "2g", 0, 0.5, 0.6361], ["Ge", "1c", 0.5, 0.5, 0.5], ["Ge", "1d", 0, 0, 0.5], ["Ge", "2g", 0, 0.5, 0.8728]], "relaxed_in": "r²SCAN", "starting_structure": "a calculated one from the Alexandria database"}, "values": {"is_altermagnet": false, "largest_spin_moment_within_a_sphere_μB": 1.69}, "ground_state": {"method": "r²SCAN", "program": "dft", "energy_above_hull_meV_per_atom": 50, "magnetic_order": "antiferromagnetic"}, "notes_on_the_results": {"notes": ["It isn't an altermagnet, since a translation takes one spin's atoms to the other's, which makes the two spins' bands the same at every k-point. None of the orders that were searched is one."]}}